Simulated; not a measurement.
{"title": "First ligand exchange, on α-cristobalite SiO₂(101) with 4.9 single silanols per nm²: Al(iBu)₃ binds at O–H and loses iBu as isobutane", "sort": "first ligand exchange", "process": "Steps of this sort occur in a precursor's half-cycle of atomic layer deposition. These molecules and this surface are one of many combinations that were calculated for comparison, and need not be a working process.", "equation": "O–H* + Al(iBu)₃ → O–Al(iBu)₂* + isobutane", "notation": "A star marks what is bound to the surface. iBu is isobutyl.", "surface": "α-cristobalite SiO₂(101) with 4.9 single silanols per nm²", "molecules": ["Al(iBu)₃, triisobutylaluminium (TIBA)", "isobutane"], "series": [{"series": "on several surfaces: Al(iBu)₃ binds at X–H and loses iBu as isobutane", "what_changes": "the surface", "here": "α-cristobalite SiO₂(101) with 4.9 single silanols per nm²"}, {"series": "on α-cristobalite SiO₂(101) with 4.9 single silanols per nm²: AlL₃ binds at O–H and loses L as HL", "what_changes": "the ligand L", "here": "iBu"}], "method": {"slab": "The slab was cut from the bulk crystal, with two sheets of tetrahedra. Its lowest layers are held at the bulk's places, and their cut bonds are capped with H. Its top was annealed with the learned potential PET-MAD-S 1.6, and r²SCAN+rVV10 then chose among several forms. The cell has r²SCAN+rVV10's own lattice constants. For this record DFT relaxed all but the 40 held atoms of the slab's 112 (Si₃₂H₁₆O₆₄), in a periodic cell of 12.86 by 12.86 Å at 99° (1.63 nm²) that is 27.5 Å high. Any DFT that went into making the slab beforehand, as for its lattice constants, was done in our DFT code, another plane-wave PAW code.", "dft": "Plane-wave PAW DFT in VASP 6.6.1, with a cutoff of 500 eV, the Γ point alone, Gaussian smearing of 0.01 eV and a dipole correction. Each gas is one molecule in a box, at the same cutoff. The PAW datasets are VASP's Al, C_GW_new, H_GW, O_GW_new and Si, whose projectors are applied in real space on slabs. Structures were converged on r²SCAN+rVV10's own forces, to 0.03 eV/Å unless a doubt says otherwise, by our optimiser, in which a learned potential only chooses the next point. Each energy is then a single point from a fresh start, with its total moment held at a whole number. Where a closed shell on a slab had orbitals that polarise easily, or a narrow gap, a start with opposed moments was tried too, and a triplet if that won, if the gap was narrow or, in r²SCAN+rVV10, if one atom had filled and empty levels close together. A molecule with a small gap was tried at other total moments. Other methods began from r²SCAN+rVV10's moments, and on a slab kept an open shell's total. The lowest state is given, and that search can miss a lower one. The values in HSE06-D3(BJ), rev-vdW-DF2 and RPBE are such single points on r²SCAN+rVV10's structures, and not those methods' own minima or saddles. RPBE has no dispersion term, so can put a state that dispersion binds, as it does a large adsorbed molecule, far too high. Short launches in RPBE start each run, seed its spins, and print the charges of r²SCAN+rVV10's orbitals, which they then hold still. Their energies and forces, of which VASP can warn, aren't used.", "search": "Paths were searched with the potential PET-MAD (PET-MAD-S 1.6, learned from r²SCAN without spin), with D3(BJ) added. From 16 choices of reacting atoms it relaxed 294 poses with the bonds half made, tried to climb from 36 of them to saddles, and drove the bonds from 20 other starts, and found 45 paths, repeats included. The choices were of these sorts: at an OH bonded to one Si, with that group's own hydrogen; at an OH bonded to one Si, with the proton of a neighbour, an OH bonded to one Si; at an OH bonded to one Si, with that group's own hydrogen, from a start that also touches an OH bonded to one Si. A second learned potential made 192 further searches for saddles and relaxed 200 poses of the adsorbed gas. The path that is given began as the second potential's proposal. 10 of the lowest paths were then tried in DFT. The record gives one that runs downhill from the gas if there is one, and otherwise the lowest, preferring those without side reactions. Each saddle has a negative curvature in DFT, and was followed down on both sides. A lower path, or another reaction altogether, may exist. Any barrier between the gas and the path's start wasn't searched for in DFT.", "clusters": "A value “on a cluster” is the slab's in HSE06-D3(BJ), plus the named method's less HSE06-D3(BJ)'s on C12H35AlO2Si2, which is cut from each structure around the reacting atoms, with H on its 6 cut bonds. A gas is its own cluster. Those runs are PySCF's, all-electron and scalar-relativistic (X2C), with density fitting and no counterpoise correction. The functionals are in x2c-TZVPPall with added diffuse functions, and the VV10 and rVV10 terms are evaluated on densities that were converged without them. Whatever the cluster leaves out, such as most of a molecule's binding by dispersion, stays the hybrid's. As a test of the cut, the change from r²SCAN+rVV10 to HSE06-D3(BJ) in the barrier differs by 0.03 eV between cluster and slab, or 6% of that value. In six other cases, ωB97M-V's values on a cluster lay a mean 0.07 eV (6%) from its values on the whole slab in our DFT code, mostly binding more, and 0.19 eV (25%) for one adsorption.", "zero_point_terms": "They are harmonic, from the vibrations of 18 atoms at and around the reacting bonds, with all the others held. Each is for r²SCAN+rVV10's own states, and needn't suit a method whose value is between others. None is given for a value whose free molecule isn't wholly among those atoms. DFT's are from central differences of 0.03 Å, which soften the turning of an X–H, so that a free H₂'s or HF's reads up to about 200i cm⁻¹. "}, "known_errors": ["This sort of step missed our check against measurements. Against 4 measured apparent activation energies, of silanes with silica's OH and of water with Al–CH₃, with zero-point terms added, r²SCAN+rVV10 was off by 0.27 eV on average (31% of their mean size), and too low in 2. On the same structures the error was 0.26 eV (30%) in HSE06-D3(BJ), 0.28 eV (33%) in rev-vdW-DF2, 0.48 eV (56%) in RPBE. Of 5 differences over 0.3 eV between those cases, r²SCAN+rVV10 had the right sign in 3, and was off by 0.45 eV (55%) on average. One reference was measured in supercritical CO₂, and one is our slope through two measured rates. No barrier of a metal precursor, or on a nitride, was checked. As a rough test of energies, one molecule's ligand exchanges in r²SCAN+rVV10 released this share of a whole cycle's measured heat, which includes the film's condensation: 72% for Al₂O₃. These checks, and any counts of repeated searches, are from calculations in our DFT code, another code. On our DFT code's structures for 81 cases, VASP's barriers and energies differed from that code's by a mean 0.016 eV in r²SCAN+rVV10 (1.4% of their mean size), by 0.009 eV or less in HSE06-D3(BJ) and RPBE (under 1%), and by 0.031 eV in rev-vdW-DF2 (3%). In the 38 quickest of 64 cases that were repeated whole, r²SCAN+rVV10's values differed by a median 0.013 eV (1%). But three of those searches ended with another path or site, and had values up to fourfold, or 1.5 eV, apart.", "In 97 random steps of this kind, searched with one potential, a second search with twice the tries found a path more than 0.1 eV lower, or one with no barrier, in 16, where barriers averaged 0.9 eV. Three slower ones hadn't ended, and neither search can find a mechanism that wasn't among its routes.", "In our DFT code, a finer k-mesh moved barriers and reaction energies by under 0.01 eV on average (under 1%), and by 0.17 eV at most.", "Energies are electronic ones, extrapolated to no smearing, with no zero-point, thermal or entropy terms and no spin–orbit coupling. They hold for this slab and coverage, and the slab's size wasn't varied for this case."], "reacting_bonds": {"site_and_mechanism": "at an OH bonded to one Si, with that group's own hydrogen, from a start that also touches an OH bonded to one Si", "bonds_to_form": ["H109–C130", "Al113–O105"], "bonds_to_break": ["O105–H109", "Al113–C130"], "pairs_that_the_search_drew_together": ["Al113–O98"]}, "outcome": "One saddle was found on the path.", "values": [{"quantity": "barrier", "definition": "The energy of the saddle less that of the path's start.", "eV": {"r²SCAN+rVV10": 0.51, "HSE06-D3(BJ)": 0.52, "rev-vdW-DF2": 0.49, "RPBE": 0.41, "ωB97M-V on a cluster": 0.63}, "agreement": "The slab's 3 methods with dispersion span 0.03 eV, or 6% of r²SCAN+rVV10's value.", "zero_point_term_to_add_eV": {"r²SCAN+rVV10": -0.1}}, {"quantity": "saddle's energy from the gas", "definition": "The energy of the saddle less that of the reactants apart. It's negative where the saddle lies below the gas's level.", "eV": {"r²SCAN+rVV10": -0.96, "HSE06-D3(BJ)": -0.96, "rev-vdW-DF2": -0.77, "RPBE": 0.73, "ωB97M-V on a cluster": -0.87}, "agreement": "The slab's 3 methods with dispersion agree on the sign, and span 0.19 eV, or 20% of r²SCAN+rVV10's value. RPBE, without dispersion, has the opposite sign to r²SCAN+rVV10."}, {"quantity": "reverse barrier", "definition": "The energy of the saddle less that of the path's end.", "eV": {"r²SCAN+rVV10": 2.02, "HSE06-D3(BJ)": 1.99, "rev-vdW-DF2": 1.99, "RPBE": 2.11, "ωB97M-V on a cluster": 2.15}, "agreement": "The slab's 3 methods with dispersion span 0.03 eV, or 1% of r²SCAN+rVV10's value.", "zero_point_term_to_add_eV": {"r²SCAN+rVV10": -0.14}}, {"quantity": "largest rise", "definition": "Each method's own largest rise from one state to a later one, between the reactants and the products, among the states that it calculated. In r²SCAN+rVV10 it's from the path's start to the saddle.", "eV": {"r²SCAN+rVV10": 0.51, "HSE06-D3(BJ)": 0.52, "rev-vdW-DF2": 0.49, "RPBE": 0.73, "ωB97M-V on a cluster": 0.63}, "agreement": "The slab's 3 methods with dispersion span 0.03 eV, or 6% of r²SCAN+rVV10's value.", "zero_point_term_to_add_eV": {"r²SCAN+rVV10": -0.1}}, {"quantity": "adsorption energy", "definition": "The energy of the path's start less that of the reactants apart. It's negative where the gas binds, before it reacts. Only places near the reacting sites were searched.", "eV": {"r²SCAN+rVV10": -1.47, "HSE06-D3(BJ)": -1.48, "rev-vdW-DF2": -1.26, "RPBE": 0.32, "ωB97M-V on a cluster": -1.5}, "agreement": "The slab's 3 methods with dispersion agree on the sign, and span 0.22 eV, or 15% of r²SCAN+rVV10's value. RPBE, without dispersion, has the opposite sign to r²SCAN+rVV10."}, {"quantity": "reaction energy", "definition": "The energy of the products apart less that of the reactants apart. It's negative where the step releases energy. The surface after was relaxed from this path's end, and may not be in its lowest form.", "eV": {"r²SCAN+rVV10": -2.66, "HSE06-D3(BJ)": -2.61, "rev-vdW-DF2": -2.46, "RPBE": -1.83, "ωB97M-V on a cluster": -2.68}, "agreement": "The slab's 3 methods with dispersion agree on the sign, and span 0.20 eV, or 8% of r²SCAN+rVV10's value. RPBE, without dispersion, has the same sign as r²SCAN+rVV10."}, {"quantity": "reaction energy to the lowest product found", "definition": "The same equation's energy, to the lowest product of a separate search over sites and conformers, which a learned potential proposed and DFT relaxed. No path to that product was calculated. This case's series take this value. Its route or site, before it relaxed: at an OH bonded to one Si, with that group's own hydrogen, from a start that also touches an OH bonded to one Si. In it O98 is bonded to Si74 and Al113; O105 is bonded to H109, Si81 and Al113; Al113 is bonded to O98, C143, C117 and O105.", "eV": {"r²SCAN+rVV10": -2.97, "HSE06-D3(BJ)": -2.89, "rev-vdW-DF2": -2.77, "RPBE": -1.85}, "agreement": "The slab's 3 methods with dispersion agree on the sign, and span 0.20 eV, or 7% of r²SCAN+rVV10's value. RPBE, without dispersion, has the same sign as r²SCAN+rVV10."}, {"quantity": "reaction energy before anything leaves", "definition": "The energy of the path's end less that of the reactants apart.", "eV": {"r²SCAN+rVV10": -2.98, "HSE06-D3(BJ)": -2.94, "rev-vdW-DF2": -2.76, "RPBE": -1.39, "ωB97M-V on a cluster": -3.02}, "agreement": "The slab's 3 methods with dispersion agree on the sign, and span 0.22 eV, or 7% of r²SCAN+rVV10's value. RPBE, without dispersion, has the same sign as r²SCAN+rVV10."}, {"quantity": "desorption energy of what leaves", "definition": "The energy of the products apart less that of the path's end. It includes the surface's relaxation afterwards, and no barrier to it was searched for.", "eV": {"r²SCAN+rVV10": 0.33, "HSE06-D3(BJ)": 0.33, "rev-vdW-DF2": 0.29, "RPBE": -0.44, "ωB97M-V on a cluster": 0.35}, "agreement": "The slab's 3 methods with dispersion agree on the sign, and span 0.04 eV, or 12% of r²SCAN+rVV10's value. RPBE, without dispersion, has the opposite sign to r²SCAN+rVV10."}], "rate_constants": {"about": "log₁₀ of rates in s⁻¹ over one saddle at one site, by harmonic transition-state theory. Each takes its method's energies, and r²SCAN+rVV10's quantum vibrations of the atoms that the zero-point terms cover, with those under 50 cm⁻¹ raised to that. The spread is that of the methods with dispersion. It isn't the whole error, since tunnelling, other paths, anharmonic motion and the other atoms' entropy are left out. None is given where a barrier is too low for the theory, or from a molecule that the method binds by under 3kT. They haven't been checked against measurements, and aren't rates of growth or etching.", "tables": [{"of": "From the path's start over the saddle. The molecule can desorb instead, so this doesn't rank gases by how readily they react.", "rates": [{"celsius": 100, "log10_per_second": {"r²SCAN+rVV10": 7.2, "HSE06-D3(BJ)": 7.0, "rev-vdW-DF2": 7.4, "RPBE": null, "ωB97M-V on a cluster": 5.6}, "spread_in_decades": 1.8}, {"celsius": 200, "log10_per_second": {"r²SCAN+rVV10": 8.4, "HSE06-D3(BJ)": 8.2, "rev-vdW-DF2": 8.6, "RPBE": null, "ωB97M-V on a cluster": 7.1}, "spread_in_decades": 1.5}, {"celsius": 300, "log10_per_second": {"r²SCAN+rVV10": 9.2, "HSE06-D3(BJ)": 9.1, "rev-vdW-DF2": 9.3, "RPBE": null, "ωB97M-V on a cluster": 8.1}, "spread_in_decades": 1.2}, {"celsius": 400, "log10_per_second": {"r²SCAN+rVV10": 9.7, "HSE06-D3(BJ)": 9.6, "rev-vdW-DF2": 9.9, "RPBE": null, "ωB97M-V on a cluster": 8.8}, "spread_in_decades": 1.1}]}, {"of": "Backwards from the path's end over the saddle. The molecule can desorb instead, so this doesn't rank gases by how readily they react.", "rates": [{"celsius": 100, "log10_per_second": {"r²SCAN+rVV10": -12.8, "HSE06-D3(BJ)": -12.4, "rev-vdW-DF2": -12.4, "RPBE": null, "ωB97M-V on a cluster": -14.6}, "spread_in_decades": 2.2}, {"celsius": 200, "log10_per_second": {"r²SCAN+rVV10": -7.4, "HSE06-D3(BJ)": -7.1, "rev-vdW-DF2": -7.1, "RPBE": null, "ωB97M-V on a cluster": -8.8}, "spread_in_decades": 1.7}, {"celsius": 300, "log10_per_second": {"r²SCAN+rVV10": -3.9, "HSE06-D3(BJ)": -3.6, "rev-vdW-DF2": -3.6, "RPBE": null, "ωB97M-V on a cluster": -5.0}, "spread_in_decades": 1.4}, {"celsius": 400, "log10_per_second": {"r²SCAN+rVV10": -1.4, "HSE06-D3(BJ)": -1.1, "rev-vdW-DF2": -1.1, "RPBE": null, "ωB97M-V on a cluster": -2.3}, "spread_in_decades": 1.2}]}]}, "notes": ["HSE06-D3(BJ)'s exact exchange is on VASP's coarser grid (PRECFOCK = Fast). "], "states": {"about": "All of these are r²SCAN+rVV10's, unless a key names another method. An atom's number is its place in the cell, and a bonded neighbour is any atom within about 1.3 times the sum of the covalent radii, which at a saddle can be a mere contact. Energies count from the surface before the step, with any arriving gas far away. An imaginary wavenumber is from DFT's curvature along a direction that the optimiser's model gave, so its size is roughly a lower limit. Stiff vibrations are the harmonic ones above 1300 cm⁻¹, of the atoms around the reacting bonds alone. A slab's gap and edges are those of the whole thin slab at its k-points, surface states and underside included, so they aren't the material's own. Where a molecule has no bound empty level, its LUMO is a state of its box. The dipole is the whole cell's, and is positive where its positive end is on top. Bader's charges are from VASP's smooth valence density, in basins that critic2 found, and in tests lay up to 0.23 e from those of our DFT code (about 6% of Si's, and 10% of H's). ", "in_order": [{"state": "the surface before the step", "is": "a minimum", "lengths_Å": {"O105–H109": 0.96}, "stiff_vibrations_per_cm": [3706, 3773], "bonded_neighbours_Å": {"O98": "H102 0.97, Si74 1.63", "O105": "H109 0.96, Si81 1.63", "H109": "O105 0.96"}, "bader_charges_e": {"O98": -1.5, "O105": -1.49, "H109": 0.69}, "gap_eV": {"r²SCAN+rVV10": 6.71, "HSE06-D3(BJ)": 7.75}, "band_edges_from_the_vacuum_eV": {"r²SCAN+rVV10": {"highest_filled": -8.31, "lowest_empty": -1.6}, "HSE06-D3(BJ)": {"highest_filled": -9.2, "lowest_empty": -1.44}}, "dipole_e_Å": -0.1}, {"state": "the arriving gas", "is": "a molecule of AlC₁₂H₂₇", "lengths_Å": {"Al113–C130": 1.96}, "bonded_neighbours_Å": {"Al113": "C130 1.96, C117 1.97, C143 1.97", "C130": "H139 1.10, H138 1.10, C128 1.54, Al113 1.96"}, "bader_charges_e": {"Al113": 2.22, "C130": -0.65}, "homo_lumo_gap_eV": {"r²SCAN+rVV10": 5.05, "HSE06-D3(BJ)": 5.78}}, {"state": "the path's start", "is": "a minimum", "energy_eV": -1.47, "lengths_Å": {"H109–C130": 3.37, "Al113–O105": 1.98, "O105–H109": 0.98, "Al113–C130": 1.98, "Al113–O98": 3.7}, "bonded_neighbours_Å": {"O98": "H102 0.96, Si74 1.62", "O105": "H109 0.98, Si81 1.67, Al113 1.98", "H109": "O105 0.98", "Al113": "C130 1.98, C143 1.99, C117 2.01, O105 1.98", "C130": "H138 1.10, H139 1.10, C128 1.54, Al113 1.98"}, "bader_charges_e": {"O98": -1.48, "O105": -1.56, "H109": 0.71, "Al113": 2.29, "C130": -0.62, "sum over the atoms from the gas": 0.06}, "gap_eV": {"r²SCAN+rVV10": 3.97, "HSE06-D3(BJ)": 4.8}, "dipole_e_Å": -0.25}, {"state": "the saddle", "is": "a saddle", "energy_eV": -0.96, "lengths_Å": {"H109–C130": 1.63, "Al113–O105": 1.89, "O105–H109": 1.12, "Al113–C130": 2.07, "Al113–O98": 3.43}, "angles_deg": {"O105–H109–C130": 149, "Al113–C130–H109": 57, "H109–O105–Al113": 69, "C130–Al113–O105": 84}, "imaginary_wavenumber_per_cm": 874, "bonded_neighbours_Å": {"O98": "H102 0.96, Si74 1.63", "O105": "H109 1.12, Si81 1.64, Al113 1.89", "H109": "O105 1.12, Al113 1.82", "Al113": "H109 1.82, O105 1.89, C143 1.97, C117 1.97, C130 2.07", "C130": "H138 1.10, H139 1.11, C128 1.55, Al113 2.07"}, "bader_charges_e": {"O98": -1.47, "O105": -1.55, "H109": 0.56, "Al113": 2.31, "C130": -0.61}, "gap_eV": {"r²SCAN+rVV10": 4.82, "HSE06-D3(BJ)": 5.6}, "dipole_e_Å": 0.18}, {"state": "the path's end", "is": "a minimum", "energy_eV": -2.98, "lengths_Å": {"H109–C130": 1.09, "Al113–O105": 1.75, "O105–H109": 2.96, "Al113–C130": 3.69, "Al113–O98": 2.1}, "bonded_neighbours_Å": {"O98": "H102 0.97, Si74 1.69, Al113 2.10", "O105": "Si81 1.60, Al113 1.75", "H109": "C130 1.09", "Al113": "O105 1.75, O98 2.10, C117 1.96, C143 1.97", "C130": "H139 1.09, H109 1.09, H138 1.10, C128 1.52"}, "bader_charges_e": {"O98": -1.52, "O105": -1.63, "H109": -0.02, "Al113": 2.34, "C130": 0.0}, "gap_eV": {"r²SCAN+rVV10": 4.61, "HSE06-D3(BJ)": 5.44}, "dipole_e_Å": 0.01}, {"state": "the surface after the step", "is": "a minimum", "lengths_Å": {"Al113–O105": 1.75, "Al113–O98": 2.05}, "stiff_vibrations_per_cm": [1419, 1471, 2911, 2973, 2985, 3014, 3638], "bonded_neighbours_Å": {"O98": "H102 0.97, Si74 1.69, Al113 2.05", "O105": "Si81 1.60, Al113 1.75", "Al113": "O105 1.75, O98 2.05, C117 1.97, C143 1.97"}, "bader_charges_e": {"O98": -1.51, "O105": -1.63, "Al113": 2.35}, "gap_eV": {"r²SCAN+rVV10": 4.56, "HSE06-D3(BJ)": 5.39}, "band_edges_from_the_vacuum_eV": {"r²SCAN+rVV10": {"highest_filled": -6.1, "lowest_empty": -1.53}, "HSE06-D3(BJ)": {"highest_filled": -6.7, "lowest_empty": -1.31}}, "dipole_e_Å": 0.02}, {"state": "the leaving gas", "is": "a molecule of C₄H₁₀", "lengths_Å": {"H109–C130": 1.09}, "stiff_vibrations_per_cm": [1329, 1392, 1483, 1487, 2989, 3006, 3077, 3086], "bonded_neighbours_Å": {"H109": "C130 1.09", "C130": "H139 1.09, H109 1.09, H138 1.10, C128 1.53"}, "bader_charges_e": {"H109": -0.08, "C130": 0.1}, "homo_lumo_gap_eV": {"r²SCAN+rVV10": 7.73, "HSE06-D3(BJ)": 8.12}}]}, "structures": {"about": "Positions in Å of the reacting groups and the atoms that hold them, with the vacuum along +z. The slab is periodic in its plane, so two bonded atoms may be printed a cell apart. The minima and saddles are r²SCAN+rVV10's.", "the path's start": "Si74 1.17 10.58 12.37; Si81 5.10 12.18 12.70; O98 1.31 11.33 13.79; H102 1.40 10.83 14.61; O105 4.97 11.31 14.12; H109 5.11 10.35 13.97; Al113 4.30 11.49 15.98; C114 1.17 8.43 16.59; C115 1.93 9.74 16.78; C116 2.24 9.98 18.25; C117 3.22 9.79 15.94; H118 0.24 8.41 17.17; H119 0.92 8.26 15.54; H120 1.79 7.58 16.92; H121 1.26 10.56 16.47; H122 2.72 10.95 18.42; H123 2.91 9.20 18.63; H124 1.33 9.95 18.86; H125 2.98 9.50 14.91; H126 3.88 8.98 16.33; C127 7.94 9.84 17.54; C128 7.10 10.56 16.49; C129 7.99 11.51 15.68; C130 5.91 11.31 17.11; H131 7.34 9.11 18.09; H132 8.79 9.31 17.08; H133 8.34 10.56 18.26; H134 6.74 9.78 15.79; H135 8.83 10.98 15.23; H136 7.44 12.01 14.88; H137 8.40 12.28 16.34; H138 6.27 12.26 17.52; H139 5.55 10.74 17.98; C140 5.29 14.76 15.65; C141 4.07 14.43 16.51; C142 3.19 15.67 16.66; C143 3.31 13.22 15.92; H144 5.84 15.61 16.05; H145 5.98 13.92 15.57; H146 4.96 15.03 14.63; H147 4.43 14.15 17.51; H148 2.29 15.45 17.25; H149 3.73 16.48 17.15; H150 2.87 16.04 15.68; H151 2.34 13.10 16.43; H152 3.09 13.41 14.85", "the saddle": "Si74 1.22 10.58 12.37; Si81 5.15 12.31 12.75; O98 1.33 11.29 13.83; H102 1.10 10.78 14.61; O105 5.03 11.61 14.22; H109 5.73 11.68 15.09; Al113 4.09 11.52 15.86; C114 1.22 8.30 16.55; C115 1.94 9.63 16.78; C116 2.25 9.83 18.26; C117 3.22 9.75 15.94; H118 0.29 8.23 17.13; H119 0.96 8.16 15.49; H120 1.86 7.47 16.84; H121 1.25 10.44 16.50; H122 2.71 10.80 18.45; H123 2.95 9.06 18.60; H124 1.35 9.76 18.88; H125 2.98 9.46 14.90; H126 3.93 8.99 16.31; C127 7.93 10.22 17.65; C128 7.25 10.72 16.38; C129 8.24 11.54 15.55; C130 5.99 11.56 16.69; H131 7.25 9.60 18.25; H132 8.82 9.62 17.42; H133 8.25 11.07 18.27; H134 6.96 9.84 15.79; H135 9.14 10.96 15.34; H136 7.82 11.86 14.59; H137 8.54 12.44 16.09; H138 6.28 12.55 17.04; H139 5.51 11.09 17.57; C140 4.90 14.92 15.61; C141 3.85 14.44 16.62; C142 2.92 15.59 16.98; C143 3.09 13.21 16.09; H144 5.43 15.80 15.98; H145 5.65 14.15 15.39; H146 4.41 15.20 14.67; H147 4.38 14.15 17.54; H148 2.15 15.27 17.69; H149 3.47 16.43 17.42; H150 2.41 15.97 16.09; H151 2.17 13.05 16.66; H152 2.80 13.39 15.04", "the path's end": "Si74 1.26 10.61 12.37; Si81 5.05 12.24 12.73; O98 1.59 11.19 13.92; H102 0.95 10.88 14.58; O105 4.68 11.37 14.02; H109 5.44 11.67 16.86; Al113 3.31 11.36 15.11; C114 1.24 8.19 17.15; C115 1.72 9.61 16.87; C116 1.97 10.36 18.18; C117 2.97 9.64 15.98; H118 0.34 8.17 17.77; H119 1.02 7.66 16.22; H120 2.03 7.63 17.67; H121 0.88 10.13 16.37; H122 2.31 11.38 18.01; H123 2.75 9.85 18.75; H124 1.07 10.40 18.80; H125 2.86 8.89 15.18; H126 3.83 9.28 16.57; C127 8.15 9.58 17.43; C128 7.22 10.44 16.59; C129 8.00 11.50 15.82; C130 6.15 11.08 17.46; H131 7.61 8.80 17.97; H132 8.91 9.11 16.81; H133 8.67 10.20 18.18; H134 6.72 9.79 15.86; H135 8.80 11.05 15.22; H136 7.35 12.06 15.14; H137 8.46 12.22 16.51; H138 6.60 11.77 18.18; H139 5.58 10.34 18.02; C140 5.05 14.38 16.04; C141 3.75 13.96 16.73; C142 3.02 15.20 17.25; C143 2.87 13.16 15.76; H144 5.71 14.92 16.73; H145 5.60 13.53 15.64; H146 4.83 15.05 15.20; H147 4.00 13.33 17.59; H148 2.10 14.92 17.77; H149 3.64 15.76 17.95; H150 2.76 15.87 16.43; H151 1.83 13.14 16.13; H152 2.87 13.71 14.80"}, "run_times": ["search for the step's paths with the learned potential PET-MAD and D3(BJ) (152 atoms): 4,617 s on 16 vCPUs (Intel Xeon).", "first guesses at the step's saddles with the learned potential PET-MAD and D3(BJ) (152 atoms): 683 s on 16 vCPUs (AMD EPYC).", "searches for saddles and their ends with a learned potential, and not DFT, 3 runs (152 atoms): 39 to 308 s each on one shared H100.", "relaxations with a learned potential, and not DFT, 2 runs (138 to 152 atoms): 53 to 55 s each on one shared H100.", "checks of the proposed structures with the learned potential PET-MAD and D3(BJ), 2 runs (152 atoms): 105 to 728 s each on 8 vCPUs (AMD EPYC).", "search for the lowest product with the learned potential PET-MAD and D3(BJ) (152 atoms): 1,120 s on 16 vCPUs (AMD EPYC).", "single points of a molecule or a capped cluster in HSE06-D3(BJ), ωB97M-V, r²SCAN+rVV10, in a triple-zeta basis, in PySCF, 2 runs (12 to 14 atoms): 38 to 41 s each on 8 vCPUs (AMD EPYC, Intel Xeon).", "single points of a molecule or a capped cluster in HSE06-D3(BJ), ωB97M-V, r²SCAN+rVV10, in a triple-zeta basis, in PySCF, 5 runs (38 to 52 atoms): 228 to 759 s each on 16 vCPUs (AMD EPYC, Intel Xeon)."]}